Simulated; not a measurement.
{"formula": "Ba4Mg6F19", "space_group": "I23", "property": "phonon spectrum", "method": {"name": "harmonic phonons by finite displacements in r²SCAN", "program": "Our DFT code for the forces and phonopy 4.13 for the interpolation, with our own scripts for the force constants and sums", "known_error": "In our tests of r²SCAN, 11 of 136 crystals with a measured structure had an imaginary mode, and in 7 crystals whose lowest mode was at 20i to 73i cm⁻¹, VASP's lay within 9 cm⁻¹ of it."}, "notes": ["The force constants are from frozen waves at 3 distinct wavevectors, on a superlattice that is at least 16 Å across.", "The electrons are smeared by 0.15 eV, which weakens any anomaly that comes from the Fermi surface.", "The zone's boundary is listed only where a wave doubles the cell.", "In a metal an imaginary mode can depend on the functional: in our test on a compound without moments, one of about 70i cm⁻¹ in r²SCAN was a real 75 in PBEsol.", "The k-points can move a metal's low modes far: in our tests a denser mesh raised one by half in one metal, and made a large imaginary one real in another.", "The dispersion's lines are in the reciprocal axes of the conventional cell, and run from Γ up to the wave that doubles the primitive cell. A point with * is interpolated, which is least sure for the lowest branches, and can make a real mode imaginary.", "A negative frequency is an imaginary one."], "caution": "Some of these results are doubtful; see the notes after them.", "values": {"has_imaginary_modes": true, "most_imaginary_frequency_cm-1": -107, "most_imaginary_at": "H", "highest_frequency_cm-1": 503, "optical_frequencies_at_gamma_cm-1": [-44, -44, -44, 80, 80, 80, 96, 96, 96, 96, 96, 106, 114, 114, 114, 124, 124, 124, 139, 142, 142, 142, 167, 167, 167, 173, 173, 173, 184, 184, 184, 200, 226, 226, 227, 227, 227, 235, 235, 235, 246, 246, 246, 259, 259, 276, 276, 276, 280, 280, 280, 308, 327, 327, 327, 337, 337, 352, 353, 353, 353, 363, 363, 363, 374, 374, 409, 409, 409, 426, 426, 426, 435, 445, 445, 445, 469, 469, 469, 491, 491, 491, 495, 495], "frequencies_at_zone_boundary_cm-1": {"H": [-107, -107, -107, 61, 61, 61, 75, 75, 75, 82, 82, 82, 92, 105, 105, 105, 113, 113, 131, 131, 131, 152, 152, 152, 160, 160, 160, 176, 176, 176, 176, 176, 192, 192, 192, 206, 206, 206, 230, 230, 230, 242, 242, 242, 253, 253, 253, 273, 273, 273, 293, 293, 293, 294, 315, 315, 320, 320, 320, 334, 334, 334, 344, 359, 359, 378, 378, 378, 390, 406, 406, 406, 417, 417, 417, 444, 444, 444, 467, 467, 467, 471, 471, 488, 488, 488, 497], "N": [-81, -77, -46, 48, 56, 60, 63, 70, 74, 82, 83, 89, 90, 108, 109, 111, 114, 119, 124, 135, 135, 139, 144, 150, 150, 154, 159, 165, 169, 178, 181, 181, 191, 191, 204, 206, 212, 215, 217, 224, 230, 239, 242, 248, 249, 260, 260, 268, 269, 277, 281, 284, 292, 301, 305, 308, 308, 316, 327, 331, 332, 341, 343, 350, 359, 361, 362, 393, 401, 406, 417, 424, 429, 434, 437, 438, 441, 446, 461, 462, 466, 467, 467, 470, 490, 493, 503]}, "dispersion_cm-1": {"(ζ, 0, 0)": {"ζ = 0": [-44, -44, -44, 0, 0, 0, 80, 80, 80, 96, 96, 96, 96, 96, 106, 114, 114, 114, 123, 123, 123, 139, 142, 142, 142, 167, 167, 167, 173, 173, 173, 184, 184, 184, 200, 226, 226, 227, 227, 227, 235, 235, 235, 246, 246, 246, 259, 259, 276, 276, 276, 280, 280, 280, 308, 327, 327, 327, 337, 337, 352, 353, 353, 353, 363, 363, 363, 374, 374, 409, 409, 409, 426, 426, 426, 435, 445, 445, 445, 469, 469, 469, 491, 491, 491, 495, 495], "ζ = 1/2*": [-79, -78, -53, 43, 46, 63, 68, 76, 76, 84, 86, 90, 91, 96, 99, 106, 110, 122, 127, 132, 139, 142, 145, 148, 148, 155, 165, 170, 170, 173, 178, 182, 186, 192, 205, 206, 213, 218, 223, 229, 230, 232, 242, 248, 250, 250, 260, 269, 272, 276, 279, 290, 292, 297, 301, 309, 320, 322, 333, 334, 340, 341, 344, 355, 355, 360, 374, 376, 395, 407, 413, 418, 418, 430, 436, 438, 442, 449, 456, 462, 467, 468, 469, 488, 488, 492, 503], "ζ = 1": [-107, -107, -107, 61, 61, 61, 75, 75, 75, 82, 82, 82, 92, 105, 105, 105, 113, 113, 131, 131, 131, 152, 152, 152, 160, 160, 160, 176, 176, 176, 176, 176, 192, 192, 192, 206, 206, 206, 230, 230, 230, 242, 242, 242, 253, 253, 253, 273, 273, 273, 293, 293, 293, 294, 315, 315, 320, 320, 320, 334, 334, 334, 344, 359, 359, 378, 378, 378, 390, 406, 406, 406, 417, 417, 417, 444, 444, 444, 467, 467, 467, 471, 471, 488, 488, 488, 497]}, "(ζ, ζ, 0)": {"ζ = 0": [-44, -44, -44, 0, 0, 0, 80, 80, 80, 96, 96, 96, 96, 96, 106, 114, 114, 114, 123, 123, 123, 139, 142, 142, 142, 167, 167, 167, 173, 173, 173, 184, 184, 184, 200, 226, 226, 227, 227, 227, 235, 235, 235, 246, 246, 246, 259, 259, 276, 276, 276, 280, 280, 280, 308, 327, 327, 327, 337, 337, 352, 353, 353, 353, 363, 363, 363, 374, 374, 409, 409, 409, 426, 426, 426, 435, 445, 445, 445, 469, 469, 469, 491, 491, 491, 495, 495], "ζ = 1/4*": [-61, -58, -45, 33, 34, 57, 74, 75, 79, 82, 87, 90, 93, 102, 105, 111, 114, 117, 120, 131, 133, 139, 142, 144, 146, 160, 164, 167, 170, 174, 179, 182, 184, 187, 205, 214, 216, 217, 222, 229, 232, 236, 239, 249, 251, 254, 256, 263, 274, 277, 279, 281, 285, 290, 301, 315, 319, 330, 334, 338, 338, 341, 347, 350, 356, 361, 367, 383, 392, 410, 414, 416, 423, 428, 435, 439, 440, 448, 451, 465, 466, 468, 476, 482, 491, 497, 502], "ζ = 1/2": [-81, -77, -46, 48, 56, 60, 63, 70, 74, 82, 83, 89, 90, 108, 109, 111, 114, 119, 124, 135, 135, 139, 144, 150, 150, 154, 159, 165, 169, 178, 181, 181, 191, 191, 204, 206, 212, 215, 217, 224, 230, 239, 242, 248, 249, 260, 260, 268, 269, 277, 281, 284, 292, 301, 305, 308, 308, 316, 327, 331, 332, 341, 343, 350, 359, 361, 362, 393, 401, 406, 417, 424, 429, 434, 437, 438, 441, 446, 461, 462, 466, 467, 467, 470, 490, 493, 503]}, "(ζ, ζ, ζ)": {"ζ = 0": [-44, -44, -44, 0, 0, 0, 80, 80, 80, 96, 96, 96, 96, 96, 106, 114, 114, 114, 123, 123, 123, 139, 142, 142, 142, 167, 167, 167, 173, 173, 173, 184, 184, 184, 200, 226, 226, 227, 227, 227, 235, 235, 235, 246, 246, 246, 259, 259, 276, 276, 276, 280, 280, 280, 308, 327, 327, 327, 337, 337, 352, 353, 353, 353, 363, 363, 363, 374, 374, 409, 409, 409, 426, 426, 426, 435, 445, 445, 445, 469, 469, 469, 491, 491, 491, 495, 495], "ζ = 1/2*": [-70, -70, -70, 65, 66, 66, 66, 70, 70, 70, 71, 88, 105, 105, 105, 121, 123, 123, 123, 133, 137, 137, 137, 138, 149, 149, 149, 174, 179, 179, 179, 187, 192, 192, 192, 202, 216, 216, 216, 237, 238, 240, 241, 241, 241, 260, 260, 260, 277, 277, 277, 287, 299, 304, 304, 304, 310, 315, 315, 315, 334, 334, 334, 351, 351, 351, 395, 395, 395, 423, 423, 423, 427, 433, 440, 440, 440, 447, 461, 462, 462, 467, 467, 467, 493, 493, 493], "ζ = 1": [-107, -107, -107, 61, 61, 61, 75, 75, 75, 82, 82, 82, 92, 105, 105, 105, 113, 113, 131, 131, 131, 152, 152, 152, 160, 160, 160, 176, 176, 176, 176, 176, 192, 192, 192, 206, 206, 206, 230, 230, 230, 242, 242, 242, 253, 253, 253, 273, 273, 273, 293, 293, 293, 294, 315, 315, 320, 320, 320, 334, 334, 334, 344, 359, 359, 378, 378, 378, 390, 406, 406, 406, 417, 417, 417, 444, 444, 444, 467, 467, 467, 471, 471, 488, 488, 488, 497]}}, "density_of_states": {"bin_width_cm-1": 40, "percent_of_modes": [0, 7, 10, 10, 9, 9, 9, 8, 10, 4, 8, 9, 4], "percent_imaginary": 3.4}, "mean_frequency_cm-1": null, "zero_point_energy_meV_per_atom": null, "vibrational_entropy_J_per_K_mol_atoms": null, "isochoric_heat_capacity_J_per_K_mol_atoms": null}, "structure": {"cell": {"a": 9.458}, "sites": [["Ba", "8c", 0.1666, 0.1666, 0.1666], ["Mg", "12e", 0.1577, 0.5, 0], ["F", "2a", 0, 0, 0], ["F", "12d", 0.3575, 0, 0], ["F", "24f", 0.0255, 0.2922, 0.6578]], "relaxed_in": "r²SCAN", "starting_structure": "a calculated one from the Alexandria database"}, "ground_state": {"method": "r²SCAN", "program": "our DFT code", "energy_above_hull_meV_per_atom": 56, "magnetic_order": "none"}, "notes_on_the_results": {"notes": ["The imaginary modes weren't calculated again with more k-points, although too few can make one where the bands are steep.", "There are imaginary modes at 3 of the 3 wavevectors that were calculated. The lowest calculated mode is 107i cm⁻¹ at H. It has 84% of its kinetic energy on F and 15% on Ba. F moves furthest. So the crystal, as calculated, would distort at 0 K, unless zero-point motion prevents it. Heat can make such a structure stable, which harmonic phonons can't show.", "The sums over the modes don't count as values, since they need every mode to be real. With every imaginary mode, which is 3.4% of all, taken as a real one of the same size, the sums over the zone give a mean frequency of 256 cm⁻¹, a zero-point energy of 47.7 meV per atom, and at 298 K an entropy of 25.8 and a heat capacity of 21.5 J/(K·mol of atoms).", "It's calculated as a metal, without LO–TO splitting, so if the real crystal has a gap, the top of each band of modes may be too low.", "The remaining notes are on the crystal's structure and ground state.", "The ground state's Fermi level lies about 0.8 eV above a gap of about 7.6 eV, with 1 electron between them for every 29 atoms.", "In our runs, under 1% of the halogen-rich crystals that began from a measured structure were metals without moments. So the real crystal may distort, split its valences or take moments, and have a gap, though HSE06 seldom opened one in such a metal's own structure."]}, "run_times": {"this_property": ["Our DFT code, r²SCAN single point (29 atoms, 128 k-points): 27 s on 4 vCPUs (AMD EPYC).", "Our DFT code, r²SCAN single point, 68 runs: from 26 s (29 atoms, 128 k-points) to 2.9 min (58 atoms, 4×4×4 k-mesh) on 16 vCPUs, summing to 63 min.", "phonopy, phonon spectrum and thermal properties from given force constants (29 atoms): 2 s on 4 vCPUs (AMD EPYC).", "phonopy, phonon density of states from given force constants (29 atoms): 2 s on 4 vCPUs (AMD EPYC).", "phonopy, phonon dispersion from given force constants (29 atoms): 2 s on 4 vCPUs (AMD EPYC).", "Together these used 17 vCPU-hours."]}}